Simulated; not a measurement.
{"formula": "Ra2PuO2(PO4)2", "space_group": "C2/m", "property": "orbital make-up of the electronic states", "method": {"name": "r²SCAN+U (U = 1 eV on Pu), with Löwdin's projections of the states", "program": "dft", "known_error": "We haven't tested it with a U on an f shell, and without a U another choice of orbitals often changes a share by 10 to 60% of itself, and typically moves a centre by 0.1 eV, or by 0.3 for an early metal's d and 0.7 for a metal's p."}, "notes": ["The DFT code projects the states on free atoms' orbitals, made orthogonal by Löwdin's method, and our own script averages over energy, so counts and shares are approximate.", "A shell's centre is the mean energy of the middle 80% of its filled states, over all its element's atoms, and its marks are the means around their 10% and 90% points. Its count includes its share of the bonds, so a formally empty shell has one too.", "What a shell has below the lowest energy that is counted, as in the 2s bands of N, O and F, is left out, so its count can be short.", "Energies are from the valence-band top, and states are counted down to −12 eV. A shell may have gaps between its marks, so its centre is a mean and needn't be a level. Weight in a distant band can pull a mark far out, and the centre too.", "The U lowers the filled states of the shell that it acts on and raises the empty ones, so these figures depend on its size.", "In reality the 5f states of Pu are much changed by spin–orbit coupling and by correlation, which are left out, so their figures are only a rough guide.", "The shares of the highest filled and the lowest empty state are means over any states that are degenerate with them. Those within 0.3 eV can differ, since a flatter band nearby can outweigh that state.", "The rest of the states lies in shells that aren't named, such as most elements' outer s, or in no orbital, as between the atoms. Most metals' empty p shells aren't projected on, so their neighbours' counts and shares take in part of that weight.", "The empty d shell of Ra is projected on for the shares, and not for the counts.", "The d shells of Ra and Pu are wide enough to take in part of the neighbours' states, so their weight in the filled states can be too high.", "The remaining notes are on the crystal's structure and ground state.", "Nearly all the compounds of Ra from which the hull is built are copies of like elements' compounds, so a missing competing phase is likelier than usual.", "With spin–orbit coupling a gap in r²SCAN+U is usually too narrow, so it needn't be nearer the real one than the gap without.", "r²SCAN+U can choose the wrong magnetic order, or give one to a crystal that really has none."], "caution": "The crystal's structure or ground state is in some doubt; see the notes after the results.", "values": {"filled_shells": {"Pu 6d": {"electrons_per_atom": 1.6, "centre_eV": -3.9, "lower_mark_eV": -6.6, "upper_mark_eV": -2.2}, "Pu 5f": {"electrons_per_atom": 4.8, "centre_eV": -1.87, "lower_mark_eV": -3.4, "upper_mark_eV": -0.6}, "P 3p": {"electrons_per_atom": 1.1, "centre_eV": -4.51, "lower_mark_eV": -5.6, "upper_mark_eV": -2.4}, "O 2p": {"electrons_per_atom": 4.9, "centre_eV": -2.45, "lower_mark_eV": -5.3, "upper_mark_eV": -0.4}}, "shares_within_0.3_eV_of_the_valence_band_top_percent": {"O 2p": 93, "Pu 5f": 3, "Ra 6d": 1, "the rest": 3}, "shares_within_0.3_eV_of_the_conduction_band_bottom_percent": {"Pu 5f": 88, "O 2p": 9, "the rest": 2}, "shares_of_the_highest_filled_state_percent": {"O 2p": 90, "Pu 5f": 7, "Ra 6d": 1, "the rest": 2}, "shares_of_the_lowest_empty_state_percent": {"Pu 5f": 92, "O 2p": 5, "the rest": 2}, "other_spins_edge_below_the_valence_band_top_eV": 0.03, "other_spins_edge_above_the_conduction_band_bottom_eV": 0.35, "top_and_bottom_have_opposite_spins": false}, "structure": {"cell": {"a": 12.745, "b": 5.539, "c": 7.158, "beta": 102.35}, "sites": [["Ra", "4i", 0.3347, 0, 0.2926], ["Pu", "2a", 0, 0, 0], ["P", "4i", 0.3555, 0, 0.7814], ["O", "4i", 0.0229, 0, 0.7675], ["O", "4i", 0.2462, 0, 0.6433], ["O", "4i", 0.4475, 0, 0.6779], ["O", "8j", 0.1369, 0.2763, 0.0822]], "relaxed_in": "r²SCAN+U (U = 1 eV on Pu)", "starting_structure": "a guess, made by putting other elements into another crystal's structure, with its cell estimated from like compounds, by learned potentials and a fit to DFT's volumes"}, "ground_state": {"method": "r²SCAN+U", "program": "dft", "energy_above_hull_meV_per_atom": 0, "magnetic_order": "ferromagnetic", "kind_of_order_is_decided_in_this_method": false}, "notes_on_the_results": {"notes": ["The remaining notes are on the crystal's structure and ground state.", "The ground state's moments on plutonium are the spins alone, without the orbital moments that spin–orbit coupling brings. The real moments on plutonium, and their order, may be quite different, or they may vanish.", "The magnetic order is undecided, since the lowest states are too close to rank with confidence.", "The electrons with a U may settle in several states, and this is the lowest that a search found in this cell."]}, "run_times": {"this_property": ["r²SCAN+U single point with density of states, 2 runs (15 atoms, 100 k-points, 968-point k-mesh for the density of states, spin-polarised): 1.9 to 2.2 min each on 16 vCPUs (Intel Xeon).", "Of these, the runs added for the analysis of the shells (methods run: r²SCAN+U) used 31 vCPU-minutes.", "Of these, the runs added for the analysis of the band edges (methods run: r²SCAN+U) used 35 vCPU-minutes.", "A calculation may also rest on runs that weren't added for it."]}}